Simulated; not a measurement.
{"formula": "KBa2LaF8", "space_group": "I-4m2", "property": "effective masses", "method": {"name": "r²SCAN without spin–orbit coupling or phonons, as the bare bands' conductivity masses, averaged over each edge's carriers at 300 K", "program": "The DFT code and BoltzTraP2 26.3.1"}, "notes": ["A carrier's mass is the harmonic mean over directions.", "The distance to the next band is the least at one k-point, among the states within 0.1 eV of the edge.", "Values are capped at 50 mₑ. A heavier mass is only rough, and the interpolation's noise can make it far too light.", "Coordinates of k are in the reciprocal axes of the conventional cell.", "The remaining notes are on the crystal's structure and ground state.", "The gap of a halide in r²SCAN is typically 25 to 35% too narrow, by our tests."], "caution": "Some of these results are doubtful; see the notes after them.", "values": {"electron_mass_mₑ": 23, "electron_masses_by_direction_mₑ": {"in the ab plane": 18, "along c": 43}, "electron_density_of_states_mass_mₑ": 25, "effective_density_of_conduction_states_at_300_K_per_cm3": 3.2e+21, "conduction_bottom_at": "Γ", "distance_to_the_next_conduction_band_eV": 0.0, "hole_mass_mₑ": 15, "hole_masses_by_direction_mₑ": {"in the ab plane": 10, "along c": "over 50"}, "hole_density_of_states_mass_mₑ": 17, "effective_density_of_valence_states_at_300_K_per_cm3": 1.7e+21, "valence_top_at": "zone-boundary point k = (0, 0, 1)", "distance_to_the_next_valence_band_eV": 0.0}, "structure": {"cell": {"a": 6.04, "c": 12.164}, "sites": [["K", "2a", 0, 0, 0], ["Ba", "2b", 0, 0, 0.5], ["Ba", "2c", 0, 0.5, 0.25], ["La", "2d", 0, 0.5, 0.75], ["F", "16j", 0.2309, 0.2613, 0.6342]], "relaxed_in": "r²SCAN", "starting_structure": "a calculated one from the Alexandria database"}, "ground_state": {"method": "r²SCAN", "program": "dft", "energy_above_hull_meV_per_atom": 12, "magnetic_order": "none"}, "notes_on_the_results": {"notes": ["Holes, whose edge lies at the zone-boundary point k = (0, 0, 1): 10.4 mₑ in the ab plane and 79 along c, with a harmonic mean of 14.7. Their density-of-states mass, with all bands and valleys, is 16.9 mₑ. At the edge's own wavevector, the next band lies 0.13 eV lower. Among the states within 0.1 eV of the edge, that vertical distance falls to zero.", "HSE06 puts the valence top at zone-boundary point k = (0.5, 0.5, 0), so the holes' masses may differ from these.", "With spin–orbit coupling the conduction bottom is at a point near k = (0.46, 0, 0.21), so the electrons' masses may differ from these."], "on_the_method": {"known_error": "We have no test on bands as narrow as its electrons' and holes', whose masses depend strongly on the functional, and whose real carriers often hop as small polarons."}}, "run_times": {"this_property": ["r²SCAN single point with band energies, 2 runs (12 atoms, 75 k-points): 12 s (bands at 37 k-points) and 13 s (bands at 30 k-points) on 4 vCPUs (AMD EPYC).", "r²SCAN single point with band energies, 3 runs (12 atoms, 75 k-points): from 16 s (bands at 158 k-points) to 24 s (bands at 320 k-points) on 16 vCPUs (AMD EPYC), summing to 61 s.", "BoltzTraP2, band interpolation and Boltzmann transport (12 atoms, 19 bands, 193 irreducible k-points): 10 s on 4 vCPUs (Intel Xeon).", "Together these used 19 vCPU-minutes."]}}